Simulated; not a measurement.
{"formula": "SmRu2CP", "space_group": "Cmcm", "property": "orbital make-up of the electronic states", "method": {"name": "r²SCAN, with Löwdin's projections of the states", "program": "our DFT code", "known_error": "In our tests on 61 crystals, our DFT code and VASP agreed within 0.05 eV on a centre and 1 point on a share nine times in ten, but another choice of orbitals often changes a share by 10 to 60% of itself, and typically moves a centre by 0.1 eV, or by 0.3 for an early metal's d and 0.7 for a metal's p."}, "notes": ["Our DFT code projects the states on free atoms' orbitals, made orthogonal by Löwdin's method, and our own script averages over energy, so counts and shares are approximate.", "A shell's centre is the mean energy of the middle 80% of its filled states, over all its element's atoms, and its marks are the means around their 10% and 90% points. Its count includes its share of the bonds, so a formally empty shell has one too.", "Energies are from the Fermi level, and states are counted down to −12 eV, or −17 for Sm 5d, C 2p and P 3p. A shell may have gaps between its marks, so its centre is a mean and needn't be a level. Weight in a distant band can pull a mark far out, and the centre too.", "Densities of states are of both spins, and are converged to about 5%, except beside narrow peaks and in dips. Those at the Fermi level are averaged over about 0.1 eV, so beside a steep edge they take in its tail.", "The rest of the states lies in shells that aren't named, such as most elements' outer s, or in no orbital, as between the atoms. Most metals' empty p shells aren't projected on, so their neighbours' counts and shares take in part of that weight.", "The d shell of Sm is wide enough to take in part of the neighbours' states, so its weight in the filled states and at the Fermi level can be too high.", "The remaining notes are on the crystal's structure and ground state.", "Sm is calculated as trivalent, with its 4f electrons held in the core, so their moment and levels are left out. Its PAW file is pslibrary's, regenerated with an added f projector that was set by agreement with VASP."], "structure": {"cell": {"a": 3.846, "b": 10.932, "c": 7.087}, "sites": [["Sm", "4c", 0, 0.454, 0.25], ["Ru", "8f", 0, 0.1663, 0.0541], ["C", "4a", 0, 0, 0], ["P", "4c", 0, 0.7301, 0.25]], "relaxed_in": "r²SCAN", "starting_structure": "a calculated one from the Materials Project"}, "values": {"filled_shells": {"Sm 5d": {"electrons_per_atom": 2.2, "centre_eV": null, "lower_mark_eV": null, "upper_mark_eV": -0.6}, "Ru 4d": {"electrons_per_atom": 7.2, "centre_eV": -3.24, "lower_mark_eV": -6.3, "upper_mark_eV": -0.8}, "C 2p": {"electrons_per_atom": 3.0, "centre_eV": -4.54, "lower_mark_eV": -5.9, "upper_mark_eV": -2.0}, "P 3p": {"electrons_per_atom": 3.5, "centre_eV": -5.01, "lower_mark_eV": -6.4, "upper_mark_eV": -2.0}}, "states_at_the_fermi_level_per_eV_per_atom": 0.3, "mean_states_per_eV_per_atom_in_ranges_from_the_fermi_level": {"−1.5 to 0 eV": 0.62, "−0.3 to 0 eV": 0.4, "0 to 0.3 eV": 0.27, "0 to 1.5 eV": 0.43}, "shares_at_the_fermi_level_percent": {"Ru 4d": 63, "Sm 5d": 16, "C 2p": 7, "P 3p": 6, "the rest": 7}, "states_at_the_fermi_level_per_eV_per_atom_of_its_element": {"Sm 5d": 0.25, "Ru 4d": 0.48, "C 2p": 0.11, "P 3p": 0.09}}, "ground_state": {"method": "r²SCAN", "program": "our DFT code", "energy_above_hull_meV_per_atom": 0, "magnetic_order_without_4f_moments": "none"}, "notes_on_the_results": {"notes": ["Part of Sm 5d lies far down, among the s bands, which pull its lower mark down to −9.8 eV, and can pull its centre too, which comes out at −3.40 eV, so neither is given as a value.", "Within 1.5 eV of the Fermi level the density of states, per eV and atom and averaged over about 0.1 eV, is highest (0.91) at −0.85 eV. Within 1.5 eV of the Fermi level it is lowest (0.24) at +0.35 eV."]}, "run_times": {"this_property": ["Our DFT code, r²SCAN single point with density of states (10 atoms, 500 k-points, 3,240-point k-mesh for the density of states): 32 s on 16 vCPUs (AMD EPYC)."]}}